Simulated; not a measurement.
{"formula": "YNb6Sn6", "space_group": "P6/mmm", "property": "plasma frequency and Fermi velocity", "method": {"name": "r²SCAN", "program": "The DFT code and BoltzTraP2 26.3.1", "known_error": "In our tests on 28 metals, its plasma frequencies missed the measured ones by 13% in the median and were mostly too high, most of all in the magnets Fe and FeSn, at 1.7 and 2.6 times the measured."}, "notes": ["BoltzTraP2 interpolated the bands from 180 irreducible k-points. The sums over the Fermi surface are at 300 K, without spin–orbit coupling. The plasma frequency is Drude's, unscreened. All electrons are taken to have one mean free path λ, which isn't calculated. Correlations that make electrons heavier are left out."], "values": {"plasma_frequency_eV": 2.17, "rms_fermi_velocity_1e5_m_per_s": 4.66, "resistivity_times_mean_free_path_1e-16_ohm_m2": 51.6, "lowest_plasma_frequency_eV": 1.89, "highest_plasma_frequency_eV": 2.3, "resistivity_times_mean_free_path_along_best_axis_1e-16_ohm_m2": 46.5, "resistivity_times_mean_free_path_along_worst_axis_1e-16_ohm_m2": 66.0}, "structure": {"cell": {"a": 5.779, "c": 9.613}, "sites": [["Y", "1a", 0, 0, 0], ["Nb", "6i", 0.5, 0, 0.2496], ["Sn", "2c", "1/3", "2/3", 0], ["Sn", "2d", "1/3", "2/3", 0.5], ["Sn", "2e", 0, 0, 0.3252]], "relaxed_in": "r²SCAN", "starting_structure": "a measured one from the Crystallography Open Database"}, "ground_state": {"method": "r²SCAN", "program": "dft", "energy_above_hull_meV_per_atom": 0, "magnetic_order": "none"}, "notes_on_the_results": {"notes": ["The plasma frequency is 2.30 eV in the ab plane and 1.89 along c, with a root mean square of 2.17.", "The resistivity times λ is 46.5 × 10⁻¹⁶ Ω m² in the ab plane and 66.0 along c, with a harmonic mean of 51.6."]}, "run_times": {"this_property": ["r²SCAN single point with band energies (13 atoms, 196 k-points, bands at 30 k-points): 15 s on 4 vCPUs (AMD EPYC).", "r²SCAN single point with band energies, 4 runs (13 atoms, 196 k-points): from 11 s (bands at 76 k-points) to 28 s (bands at 320 k-points) on 16 vCPUs (AMD EPYC), summing to 70 s.", "BoltzTraP2, band interpolation and Boltzmann transport, 3 runs (13 atoms): from 4 s (7 bands, 30 irreducible k-points) to 4 s (8 bands, 180 irreducible k-points) on 4 vCPUs (AMD EPYC), summing to 12 s.", "Together these used 20 vCPU-minutes."]}}